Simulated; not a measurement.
{"formula": "Fr2PuCl6", "space_group": "P-3m1", "property": "magnetic ground state among collinear orders", "method": {"name": "r²SCAN+rVV10", "program": "dft", "known_error": "On compounds of Ce, Yb and the actinides in our tests, it told rightly whether a magnet has a net moment or is an antiferromagnet in 29 of 41, and gave moments to 30 of 43 that have no magnetic order."}, "notes": ["The moments are spins alone, and a site's is that within a sphere whose radius is about 0.4 of its atom's shortest bond.", "The values with spin–orbit coupling rest on a further run, with no atom moved and the spins started along c. All the others leave it out. A small change in an actinide's spin doesn't show that the coupling matters little.", "Nearly all the compounds of Fr from which the hull is built are copies of like elements' compounds, so a missing competing phase is likelier than usual.", "A partly filled 5f shell has several states in r²SCAN, and a calculation can end in one that is up to 0.1 eV per atom above the lowest, with another gap and another ranking of the magnetic orders.", "The moments on plutonium are the spins alone, without the orbital moment, which opposes the spin and is usually as large or larger. The real moments on plutonium, and their order, may be quite different, or they may vanish.", "r²SCAN puts the filled 5f levels of plutonium too high and the empty ones too low, so the real gap may be much wider than r²SCAN's, as it was by 1.5 to 2 eV in our tests of three dioxides."], "caution": "Some of these results are doubtful; see the notes after them.", "values": {"magnetic_order": "ferromagnetic", "kind_of_order_is_decided_in_this_method": false, "net_moment_μB_per_formula_unit": 4.0, "magnetisation_T": 0.16, "site_moments_μB": {"Pu": 3.86}, "with_spin_orbit": {"sizes_of_spin_moments_μB": {"Pu": 3.66}, "net_spin_moment_μB_per_formula_unit": 3.84}, "without_it_on_the_same_k_points": {"sizes_of_spin_moments_μB": {"Pu": 3.86}, "net_spin_moment_μB_per_formula_unit": 4.0}, "list_of_orders": [{"order": "spins opposed in all of the Pu–Pu pairs at 6.01 Å and 2/3 at 7.49 Å", "energy_meV_per_magnetic_atom": -39}, {"order": "spins opposed in none of the Pu–Pu pairs at 6.01 Å and 2/3 at 7.49 Å", "energy_meV_per_magnetic_atom": -0.2}, {"order": "parallel spins", "energy_meV_per_magnetic_atom": 0}, {"order": "spins opposed in all of the Pu–Pu pairs at 6.01 Å and none at 7.49 Å", "energy_meV_per_magnetic_atom": 158}]}, "structure": {"cell": {"a": 7.441, "c": 6.093}, "sites": [["Fr", "2d", "1/3", "2/3", 0.266], ["Pu", "1a", 0, 0, 0], ["Cl", "6i", 0.1658, 0.8342, 0.7573]], "relaxed_in": "r²SCAN+rVV10", "starting_structure": "a guess, made by putting other elements into another crystal's structure, with its cell estimated from like compounds, by learned potentials and a fit to DFT's volumes"}, "ground_state": {"method": "r²SCAN+rVV10", "program": "dft", "energy_above_hull_meV_per_atom": 0}, "notes_on_the_results": {"notes": ["By their coarse meshes of k-points, the list's energies can be several meV off.", "The magnetic order is undecided, since the lowest states are too close to rank with confidence. One of them has opposed spins and no net moment, and the values are for another.", "No state is clearly lower than this one, of those found from four collinear starts. The list's distances and energies, per Pu, are from rougher runs with fewer k-points, on the structure relaxed from parallel spins. With the two compared states relaxed and with the full k-points, the best other state lies 0.2 meV per Pu lower. That is so slight that parallel spins are shown by convention.", "The rougher runs and the final ones disagree by far more than their k-points explain, so they probably reached different fillings of the orbitals. So the differences from parallel spins in the list aren't couplings of the spins, and the order is in doubt."]}}